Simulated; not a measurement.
{"formula": "K2TcI6", "space_group": "P2_1/c", "property": "phonon spectrum", "method": {"name": "harmonic phonons by finite displacements in r²SCAN+rVV10", "program": "The DFT code for the forces and phonopy 4.13 for the interpolation, with our own scripts for the force constants and sums", "known_error": "In our tests of r²SCAN on magnetic insulators, mostly with a U, the highest optical frequency at Γ, without any longitudinal shift, was typically 1% from the measured one and at worst 35% (17 crystals), and the entropy, which lacks the spins' part, up to 22% too low (4)."}, "notes": ["The force constants are from frozen waves at 8 distinct wavevectors, on a superlattice that is at least 15 Å across.", "The LO–TO splitting is from Born charges and ε∞ found by perturbation theory with PBEsol+U, on the crystal as relaxed in PBEsol+U, with a U of 3.5 eV on Tc, so the longitudinal modes and the highest frequency are less sure than the rest.", "The optical frequencies at Γ are without the shift of the longitudinal modes.", "The sums over the modes are given whether or not the crystal survives to each temperature, and leave out anharmonicity, thermal expansion and the spins' part.", "An instability between the calculated wavevectors could be missed, as could a weak one to a uniform strain.", "The Debye temperature is that of a Debye spectrum with the same mean frequency, and can lie far from the usual one, which rests on the sound waves.", "The dispersion's lines are in the reciprocal axes of the conventional cell, and run from Γ up to the wave that doubles the primitive cell. A point with * is interpolated, which is least sure for the lowest branches, and can make a real mode imaginary. At ζ = 0 the longitudinal modes have their shift for that direction.", "Wavevectors q are in the reciprocal axes of the conventional cell.", "The values leave out spin–orbit coupling.", "The remaining notes are on the crystal's structure and ground state.", "Without a U, the gap in r²SCAN+rVV10 of a compound with moments on an open d shell can be several times too narrow.", "With spin–orbit coupling a gap in r²SCAN+rVV10 is usually too narrow, so it needn't be nearer the real one than the gap without.", "r²SCAN+rVV10 can choose the wrong magnetic order, or give one to a crystal that really has none."], "caution": "The crystal's structure or ground state is in some doubt; see the notes after the results.", "values": {"has_imaginary_modes": false, "highest_frequency_cm-1": 202, "optical_frequencies_at_gamma_cm-1": [27, 31, 32, 35, 35, 38, 41, 43, 44, 51, 53, 56, 57, 61, 62, 64, 65, 68, 71, 74, 76, 78, 79, 82, 82, 85, 89, 91, 95, 96, 96, 98, 100, 102, 103, 112, 112, 112, 114, 114, 114, 119, 122, 139, 143, 181, 182, 183, 184, 187, 189], "highest_longitudinal_frequency_at_gamma_cm-1": 197, "frequencies_at_zone_boundary_cm-1": {"q = (1/2, 0, 0)": [12, 17, 20, 23, 30, 31, 32, 38, 41, 41, 42, 42, 49, 51, 56, 58, 59, 61, 62, 66, 69, 74, 76, 80, 80, 81, 81, 83, 86, 91, 91, 94, 96, 97, 98, 100, 101, 103, 112, 113, 114, 115, 116, 116, 116, 119, 140, 140, 173, 179, 181, 184, 200, 202], "q = (0, 1/2, 1/2)": [17, 17, 24, 24, 24, 24, 34, 34, 40, 40, 41, 41, 52, 52, 55, 55, 59, 59, 67, 67, 71, 71, 75, 75, 81, 81, 84, 84, 90, 90, 93, 93, 96, 96, 98, 98, 99, 99, 114, 114, 114, 114, 116, 116, 120, 120, 140, 140, 176, 176, 181, 181, 202, 202], "q = (0, 0, 1/2)": [18, 18, 20, 20, 29, 29, 35, 35, 39, 39, 41, 41, 52, 52, 56, 56, 60, 60, 67, 67, 70, 70, 75, 75, 77, 77, 84, 84, 87, 87, 93, 93, 97, 97, 99, 99, 104, 104, 112, 112, 114, 114, 116, 116, 119, 119, 141, 141, 181, 181, 184, 184, 196, 196], "q = (1/2, 0, 1/2)": [19, 19, 26, 26, 27, 27, 33, 33, 39, 39, 42, 42, 50, 50, 57, 57, 60, 60, 68, 68, 71, 71, 75, 75, 81, 81, 85, 85, 87, 87, 92, 92, 96, 96, 99, 99, 102, 102, 114, 114, 115, 115, 116, 116, 116, 116, 140, 140, 177, 177, 189, 189, 195, 195], "q = (0, 1/2, 0)": [20, 20, 25, 25, 27, 27, 35, 35, 36, 36, 40, 40, 51, 51, 55, 55, 59, 59, 66, 66, 74, 74, 78, 78, 79, 79, 83, 83, 90, 90, 93, 93, 95, 95, 97, 97, 99, 99, 113, 113, 114, 114, 116, 116, 120, 120, 140, 140, 177, 177, 188, 188, 196, 196], "q = (1/2, 1/2, 0)": [20, 20, 27, 27, 27, 27, 31, 31, 36, 36, 41, 41, 49, 49, 54, 54, 61, 61, 67, 67, 75, 75, 78, 78, 83, 83, 84, 84, 90, 90, 93, 93, 94, 94, 96, 96, 99, 99, 113, 113, 115, 115, 116, 116, 119, 119, 139, 139, 185, 185, 186, 186, 191, 191], "q = (1/2, 1/2, 1/2)": [22, 22, 24, 24, 29, 29, 31, 31, 38, 38, 42, 42, 49, 49, 52, 52, 61, 61, 66, 66, 72, 72, 81, 81, 83, 83, 85, 85, 90, 90, 94, 94, 94, 94, 97, 97, 98, 98, 112, 112, 115, 115, 116, 116, 123, 123, 139, 139, 184, 184, 187, 187, 190, 190]}, "dispersion_cm-1": {"(ζ, 0, 0)": {"ζ = 0": [0, 0, 0, 27, 31, 32, 35, 35, 38, 41, 43, 44, 51, 53, 56, 57, 61, 63, 64, 65, 68, 71, 74, 78, 79, 82, 82, 82, 85, 89, 91, 95, 96, 96, 98, 100, 102, 103, 112, 112, 113, 114, 114, 119, 120, 122, 139, 143, 182, 182, 184, 186, 187, 194], "ζ = 1/4*": [11, 17, 22, 23, 28, 32, 33, 38, 39, 40, 41, 42, 49, 53, 55, 56, 59, 61, 64, 69, 70, 73, 74, 78, 78, 81, 82, 85, 87, 88, 90, 93, 96, 97, 99, 100, 102, 102, 113, 113, 113, 114, 115, 117, 118, 120, 139, 141, 178, 181, 184, 184, 194, 197], "ζ = 1/2": [12, 17, 20, 23, 30, 31, 32, 38, 41, 41, 42, 42, 49, 51, 56, 58, 59, 61, 62, 66, 69, 74, 76, 80, 80, 81, 81, 83, 86, 91, 91, 94, 96, 97, 98, 100, 101, 103, 112, 113, 114, 115, 116, 116, 116, 119, 140, 140, 173, 179, 181, 184, 200, 202]}, "(0, ζ, 0)": {"ζ = 0": [0, 0, 0, 27, 31, 32, 35, 35, 38, 41, 43, 44, 52, 53, 56, 57, 61, 63, 64, 65, 68, 71, 74, 76, 79, 79, 82, 82, 87, 89, 91, 95, 95, 96, 99, 100, 102, 103, 112, 112, 113, 114, 114, 119, 120, 122, 139, 143, 181, 182, 183, 187, 189, 193], "ζ = 1/4*": [10, 15, 19, 27, 27, 32, 34, 35, 37, 38, 41, 41, 52, 54, 55, 57, 58, 58, 65, 69, 69, 74, 76, 76, 79, 80, 81, 84, 87, 89, 91, 93, 95, 96, 98, 100, 101, 101, 113, 113, 113, 114, 114, 119, 120, 120, 139, 142, 179, 179, 188, 188, 189, 196], "ζ = 1/2": [20, 20, 25, 25, 27, 27, 35, 35, 36, 36, 40, 40, 51, 51, 55, 55, 59, 59, 66, 66, 74, 74, 78, 78, 79, 79, 83, 83, 90, 90, 93, 93, 95, 95, 97, 97, 99, 99, 113, 113, 114, 114, 116, 116, 120, 120, 140, 140, 177, 177, 188, 188, 196, 196]}, "(0, 0, ζ)": {"ζ = 0": [0, 0, 0, 27, 31, 32, 35, 35, 38, 41, 43, 44, 51, 53, 56, 57, 61, 63, 64, 65, 68, 71, 74, 76, 78, 82, 82, 84, 85, 89, 91, 95, 95, 96, 98, 100, 102, 106, 112, 112, 113, 114, 114, 118, 119, 122, 139, 143, 181, 182, 183, 184, 187, 197], "ζ = 1/4*": [10, 10, 16, 25, 27, 34, 34, 36, 38, 39, 41, 42, 51, 53, 56, 57, 60, 61, 66, 68, 68, 71, 74, 76, 77, 79, 83, 84, 85, 90, 91, 94, 96, 97, 99, 100, 103, 105, 112, 112, 113, 114, 114, 118, 119, 120, 139, 142, 181, 182, 183, 184, 191, 198], "ζ = 1/2": [18, 18, 20, 20, 29, 29, 35, 35, 39, 39, 41, 41, 52, 52, 56, 56, 60, 60, 67, 67, 70, 70, 75, 75, 77, 77, 84, 84, 87, 87, 93, 93, 97, 97, 99, 99, 104, 104, 112, 112, 114, 114, 116, 116, 119, 119, 141, 141, 181, 181, 184, 184, 196, 196]}}, "density_of_states": {"bin_width_cm-1": 20, "percent_of_modes": [3, 16, 14, 13, 22, 16, 4, 1, 1, 10, 0]}, "mean_frequency_cm-1": 88, "mean_frequency_by_element_cm-1": {"K": 90, "Tc": 152, "I": 76}, "debye_temperature_of_the_mean_frequency_K": 168, "widest_gap_cm-1": 30, "branch_groups": [{"branches": 46, "range_cm-1": [0, 123], "kinetic_energy_percent": {"I": 71, "K": 26}}, {"branches": 2, "range_cm-1": [139, 143], "kinetic_energy_percent": {"I": 99}}, {"branches": 6, "range_cm-1": [173, 202], "kinetic_energy_percent": {"Tc": 73, "I": 26}}], "zero_point_energy_meV_per_atom": 16.3, "vibrational_free_energy_meV_per_atom": {"50 K": 14, "100 K": 4, "200 K": -31, "298 K": -78, "600 K": -268, "1000 K": -578}, "vibrational_entropy_J_per_K_mol_atoms": {"50 K": 12.3, "100 K": 25.3, "200 K": 41.1, "298 K": 50.8, "600 K": 68.1, "1000 K": 80.8}, "isochoric_heat_capacity_J_per_K_mol_atoms": {"50 K": 15.4, "100 K": 21.4, "200 K": 23.9, "298 K": 24.5, "600 K": 24.8, "1000 K": 24.9}, "isochoric_specific_heat_at_298_K_J_per_g_K": 0.235, "mean_on_site_force_constant_N_per_m": {"K": 20, "Tc": 154, "I": 56}, "rms_displacement_along_one_axis_at_298_K_Å": {"K": 0.218, "Tc": 0.151, "I": 0.181}, "rms_displacement_along_one_axis_at_0_K_Å": {"K": 0.075, "Tc": 0.043, "I": 0.05}, "rms_displacement_by_axis_at_298_K_Å": {"K": {"a": 0.228, "b": 0.22, "c": 0.214}, "Tc": {"a": 0.15, "b": 0.153, "c": 0.15}, "I": {"a": 0.18, "b": 0.184, "c": 0.179}}}, "structure": {"cell": {"a": 7.715, "b": 7.965, "c": 13.52, "beta": 124.19}, "sites": [["K", "4e", 0.2777, 0.0705, 0.7508], ["Tc", "2a", 0, 0, 0], ["I", "4e", 0.1696, 0.501, 0.7408], ["I", "4e", 0.2216, 0.7128, 0.0288], ["I", "4e", 0.3259, 0.1943, 0.0361]], "relaxed_in": "r²SCAN+rVV10", "starting_structure": "a measured one from the Crystallography Open Database"}, "ground_state": {"method": "r²SCAN+rVV10", "program": "dft", "energy_above_hull_meV_per_atom": 0, "magnetic_order": "antiferromagnetic"}, "notes_on_the_results": {"notes": ["The zone's boundary is listed only where a wave doubles the cell. The softest mode there has 81% of its kinetic energy on I and 11% on Tc.", "The forces are those of its calculated antiferromagnetic order at 0 K.", "The remaining notes are on the crystal's structure and ground state.", "An estimate puts this formula's other structure higher. It rests on a stored DFT result in the DFT code's r²SCAN, shifted by a fit to the scale of the DFT code's r²SCAN+rVV10. Only the shift depends on a structure that a learned potential relaxed.", "The ground state's band edges weren't searched for again with spin–orbit coupling, so its gap with that may be too wide."]}, "run_times": {"this_property": ["r²SCAN+rVV10 single point, 132 runs (spin-polarised): from 27 s (18 atoms, 32 k-points) to 92 s (36 atoms, 16 k-points) on 16 vCPUs (AMD EPYC), summing to 2.2 h.", "PBEsol+U single point (18 atoms, 18 k-points, spin-polarised): 47 s on 4 vCPUs (AMD EPYC).", "PBEsol+U relaxation, 2 runs (18 atoms, spin-polarised): 31 s (60 k-points, 2 steps) and 33 s (18 k-points, 7 steps) on 16 vCPUs (AMD EPYC).", "PBEsol+U single point with band energies, 3 runs (18 atoms, 60 k-points, spin-polarised): from 42 s (bands at 35 k-points) to 1.7 min (bands at 101 k-points) on 16 vCPUs (AMD EPYC), summing to 3.5 min.", "PBEsol+U DFPT permittivity and Born charges with their ground state (18 atoms, 36 k-points, further k-points of its own for the field's response, spin-polarised): 9.4 min on 16 vCPUs (AMD EPYC).", "phonopy, phonon spectrum and thermal properties from given force constants (18 atoms): 4 s on 4 vCPUs (AMD EPYC).", "phonopy, phonon density of states from given force constants (18 atoms): 2 s on 4 vCPUs (AMD EPYC).", "phonopy, phonon dispersion from given force constants (18 atoms): 2 s on 4 vCPUs (AMD EPYC).", "Together these used 38 vCPU-hours."]}}